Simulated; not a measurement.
{"formula": "K3NaSn3Se8", "space_group": "P4/nbm", "property": "relaxed structure and ground state", "method": {"name": "RPBE", "program": "dft", "in_general": "The crystal is relaxed with density functional theory in a plane-wave PAW code, using RPBE, a GGA functional, with spin. DFT starts from a learned potential's guess (PET-MAD or PET-OMat) where that lies near the starting structure, and from the starting structure too where the guess goes far. A few collinear magnetic orders are tried wherever a moment survives, and the relaxation keeps the starting symmetry unless such an order lowers it. All this is at 0 K, for perfectly ordered crystals, without zero-point energy, spin–orbit coupling, a Hubbard U or long-range dispersion forces."}, "values": {"volume_Å3_per_atom": 36.0, "density_g_per_cm3": 3.47, "formation_energy_eV_per_atom": -0.756, "band_gap_eV": 1.56, "least_direct_gap_eV": 1.56, "magnetic_order": "none"}, "structure": {"origin_choice": 2, "cell": {"a": 8.736, "c": 14.153}, "sites": [["K", "2a", 0.25, 0.25, 0], ["K", "4g", 0.25, 0.25, 0.2848], ["Na", "2c", 0.75, 0.25, 0], ["Sn", "2d", 0.75, 0.25, 0.5], ["Sn", "4h", 0.75, 0.25, 0.2466], ["Se", "8m", 0.0778, 0.9222, 0.1497], ["Se", "8m", 0.0937, 0.9063, 0.6225]], "relaxed_in": "RPBE", "starting_structure": "a measured one from the Crystallography Open Database", "before_relaxation": {"space_group": "P4/nbm", "origin_choice": 2, "cell": {"a": 8.121, "c": 13.672}, "sites": [["K", "2a", 0.25, 0.25, 0], ["K", "4g", 0.25, 0.25, 0.2773], ["Na", "2c", 0.75, 0.25, 0], ["Sn", "2d", 0.75, 0.25, 0.5], ["Sn", "4h", 0.75, 0.25, 0.2458], ["Se", "8m", 0.0689, 0.9311, 0.1473], ["Se", "8m", 0.0858, 0.9142, 0.622]]}}, "measured": ["Measured at an unlisted temperature: a = 8.121 Å and c = 13.672 Å (Chen et al., Acta Crystallographica C, 2000; COD 2011406). The relaxed volume is 19.8% larger. In the measured cell, the relaxed fractional coordinates put every atom within 0.11 Å of its measured place. One Sn atom's 4 nearest Se in the measured crystal lie at a mean of 2.52 Å, and in the relaxed one the same atoms lie at a mean of 2.60 Å. Either the calculation or the measurement may be at fault, since published coordinates are often much less sure than the cell."], "notes_on_the_results": {"notes": ["Relaxed K₃NaSn₃Se₈: space group P4/nbm, 30 atoms in the primitive cell, 36.00 Å³ per atom, 3.47 g/cm³", "Neighbours: K1 has 8 Se at 3.87 Å [KSe₈ square antiprism]. K2 has 8 Se (4 at 3.55 and 4 at 3.76 Å). Na has 4 Se at 3.00 Å [NaSe₄ tetrahedron, angles 90 to 120°]. Sn1 and Sn2 have 4 Se at 2.53 to 2.68 Å [SnSe₄ tetrahedron, angles 92 to 117°]. Se1 has 1 Sn at 2.53 Å, 1 Na at 3.00 Å and 4 K (2 at 3.76 and 2 at 3.87 Å). Se2 has 2 Sn at 2.60 and 2.68 Å (86° apart) and 2 K at 3.55 Å. The shortest Na–Sn distance is 3.49 Å and Sn–Sn 3.59 Å.", "Formation energy: −0.756 eV per atom, from bcc K (space group Im-3m), bcc Na (space group Im-3m), grey Sn (space group Fd-3m) and trigonal Se (space group P3_121).", "Magnetism: no moments survive from a start with parallel spins.", "Band gap (RPBE): 1.56 eV, direct, at Γ."]}, "run_times": {"this_calculation": ["The learned potential PET-MAD, first guess at the structure, which DFT may not use (30 atoms): 18 s on 4 vCPUs (AMD EPYC).", "RPBE single point (30 atoms, 18 k-points, spin-polarised): 76 s on 4 vCPUs (Intel Xeon).", "RPBE relaxation, 2 runs (30 atoms): 15 s (36 k-points, 2 steps) and 61 s (18 k-points, 8 steps) on 16 vCPUs (Intel Xeon).", "RPBE relaxation (30 atoms, 8 k-points, 4 steps): 42 s on 4 vCPUs (Intel Xeon).", "RPBE single point with band energies (30 atoms, 8 k-points, bands at 46 k-points): 89 s on 16 vCPUs (Intel Xeon).", "RPBE single point with band energies (30 atoms, 8 k-points, bands at 5 k-points): 32 s on 4 vCPUs (Intel Xeon).", "Together these used 55 vCPU-minutes."]}}